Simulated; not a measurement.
{"formula": "Ca2NiIr3Sb4", "space_group": "P-4m2", "property": "electric field gradients and quadrupole couplings", "method": {"name": "r²SCAN", "program": "our DFT code", "known_error": "These runs use's own PAW data, which differ from the ground state's."}, "notes": ["The gradients are for atoms at rest. Vzz is the tensor's principal value of largest size. A coupling is the size of eQVzz/h, for the isotope's tabulated quadrupole moment Q (Stone, IAEA, INDC(NDS)-0833, 2021). A site's number counts its element's sites in the structure's order.", "Spin–orbit coupling is left out, which can move the gradients at and beside Ir and Sb. In our tests it moved some heavy elements' by next to nothing, and Bi's in Bi₂Se₃ by over half."], "caution": "Some of these results are doubtful; see the notes after them.", "values": {"sites": {"Ca": {"Vzz_1e21_V_per_m2": 0.71, "asymmetry": 0.87, "isotope": "43Ca", "quadrupole_coupling_size_MHz": 0.698, "highest_NQR_line_MHz": 0.137}, "Ni": {"Vzz_1e21_V_per_m2": 1.09, "asymmetry": 0.0, "isotope": "61Ni", "quadrupole_coupling_size_MHz": 4.28, "highest_NQR_line_MHz": 2.14}, "Ir1": {"Vzz_1e21_V_per_m2": -1.92, "asymmetry": 0.0, "Vzz_axis": "along c", "isotope": "191Ir", "quadrupole_coupling_size_MHz": 37.9, "highest_NQR_line_MHz": 19.0}, "Ir2": {"Vzz_1e21_V_per_m2": -8.15, "asymmetry": 0.13, "Vzz_axis": "along c (towards a neighbouring Sb)", "isotope": "191Ir", "quadrupole_coupling_size_MHz": 161, "highest_NQR_line_MHz": 80.6}, "Sb1": {"Vzz_1e21_V_per_m2": -12.5, "asymmetry": 0.0, "isotope": "121Sb", "quadrupole_coupling_size_MHz": 164, "highest_NQR_line_MHz": 49.2}, "Sb2": {"Vzz_1e21_V_per_m2": -12.6, "asymmetry": 0.0, "isotope": "121Sb", "quadrupole_coupling_size_MHz": 165, "highest_NQR_line_MHz": 49.6}, "Sb3": {"Vzz_1e21_V_per_m2": 4.04, "asymmetry": 0.36, "isotope": "121Sb", "quadrupole_coupling_size_MHz": 53.1, "highest_NQR_line_MHz": 15.5}}}, "structure": {"cell": {"a": 4.513, "c": 10.434}, "sites": [["Ca", "2g", 0, 0.5, 0.243], ["Ni", "1a", 0, 0, 0], ["Ir", "1b", 0.5, 0.5, 0], ["Ir", "2g", 0, 0.5, 0.626], ["Sb", "1c", 0.5, 0.5, 0.5], ["Sb", "1d", 0, 0, 0.5], ["Sb", "2g", 0, 0.5, 0.8741]], "relaxed_in": "r²SCAN", "starting_structure": "a calculated one from the Alexandria database"}, "ground_state": {"method": "r²SCAN", "program": "our DFT code", "energy_above_hull_meV_per_atom": 84, "magnetic_order": "none"}, "notes_on_the_results": {"notes": ["By Löwdin's projections in our DFT code, Ir1's d orbitals hold 8.31 electrons, and dxy + dx²−y² − (dxz + dyz)/2 − dz² is −0.14, with z along the axis of Vzz; Ir2's d orbitals hold 8.29 electrons, and dxy + dx²−y² − (dxz + dyz)/2 − dz² is −0.14, with z along the axis of Vzz. These counts move charge from anions to cations, so they compare only between sites with like neighbours, and to about 0.03 electron. A positive imbalance makes Vzz more positive, but uneven p orbitals, which aren't counted, often outweigh it.", "The gradient at Ir1 and Ir2 is less sure than the known error says.", "The gradient at Ni is less sure than the known error says. In our repeats of gradients over 0.3 × 10²¹ V/m² that passed our other checks, our DFT code's and VASP's sizes differed by over a quarter at 17 of 48 sites of Ni, against 4% of the sites of most other elements.", "At Ca, Ni, Sb1, Sb2 and Sb3, a coarser mesh of k-points may change the gradient by up to a quarter, or by 0.04 × 10²¹ V/m² where it is small.", "Where the asymmetry is near 1, Vzz's sign and axis say little."]}, "run_times": {"this_property": ["Our DFT code, r²SCAN single point with electric field gradients (10 atoms, 1,960 k-points): 5.1 min on 4 vCPUs (Intel Xeon).", "Our DFT code, r²SCAN single point with electric field gradients on a coarser k-mesh as a check (10 atoms, 864 k-points): 39 s on 4 vCPUs (Intel Xeon).", "Our DFT code, r²SCAN single point (10 atoms, 432 k-points): 59 s on 4 vCPUs (Intel Xeon).", "Together these used 27 vCPU-minutes."]}}